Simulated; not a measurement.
{"title": "On β-ZrF₄(100) with one added ZrF₄ unit, one Zr atom takes 4 NH₂ in exchange for the surface's halide", "sort": "ligand exchange", "process": "A model of a step in thermal atomic layer etching. Materials and reagents are varied systematically, so this pair needn't be a known or workable etch.", "surface": "β-ZrF₄(100) with one added ZrF₄ unit. The reacting atom is the added Zr. As prepared it has 6 F as neighbours, of which 2 F are terminal. But the starting surface here is a rebuilt form that a search found, 0.06 eV below the prepared one in r²SCAN+rVV10, in which the Zr atom has 6 F as neighbours.", "notation": "Each energy is that of its equation's right side less the left, so it's negative where energy is released. What isn't in square brackets is a gas.", "series": [{"series": "On fluorides and fluorinated surfaces, a metal atom takes 4 NH₂ in exchange for the surface's halide", "what_changes": "the surface", "here": "β-ZrF₄(100) with one added ZrF₄ unit"}, {"series": "On β-ZrF₄(100) with one added ZrF₄ unit, one Zr atom takes 4 of an anionic ligand in exchange for the surface's halide", "what_changes": "the ligand", "here": "NH₂"}, {"series": "On β-ZrF₄(100) with one added ZrF₄ unit, one Zr atom takes one NH₂ after another", "what_changes": "their number", "here": 4}, {"series": "On fluorides and fluorinated surfaces, a metal atom takes as many NH₂ as its valence", "what_changes": "the surface", "here": "β-ZrF₄(100) with one added ZrF₄ unit"}], "method": {"slab": "The slab was cut from the crystal, at r²SCAN+rVV10's lattice, as a stoichiometric and nonpolar one whose ending the learned potential PET-MAD chose. Both its sides were relaxed in r²SCAN+rVV10 before its lowest atoms were held. One formula unit was then put on top, in the lowest place that the potential found, as a model of a rough surface. A search with that potential then led to a lower form of its top, which DFT confirmed and relaxed. For this record DFT relaxed all but the 54 held atoms of the slab's 165 (Zr₃₃F₁₃₂), in a periodic cell of 12.59 by 12.59 Å at 75° (1.54 nm²) that is 35 Å high.", "dft": "Plane-wave PAW DFT in our DFT code, with a cutoff of 570 eV (around which the plane waves fade out), the Γ point alone, Gaussian smearing of 0.02 eV and a dipole correction. Each gas is one molecule in a box, at the same cutoff. Structures were converged on r²SCAN+rVV10's own forces, to 0.03 eV/Å unless a doubt says otherwise, by our optimiser, in which a learned potential only chooses the next point. Each energy is then a single point with a search for lower electronic states, magnetic ones included. The values in HSE06-D3(BJ), rev-vdW-DF2, RPBE and ωB97M-V are such single points on r²SCAN+rVV10's structures, and not those methods' own minima or saddles. RPBE has no dispersion term, so can put a state that dispersion binds, as it does a large adsorbed molecule, far too high.", "search": "Each changed surface was searched with the potential PET-MAD-S 1.6, learned from r²SCAN without spin, with D3(BJ) added, in 432 to 480 relaxations from random starts, short hot dynamics, ligands placed anew and hops of anions. Only forms in which every ligand is whole and bonded to the reacting atom, and no other metal atom has moved by over 1.6 Å, were counted. Those counts include a deeper search, from new starts and with more moves of anions, for the surface with 3 NH₂ on its Zr atom and 3 F fewer, the surface with 4 NH₂ on its Zr atom and 4 F fewer and the surface without its Zr atom and 4 F. The vacancy was also searched without the limit on moves, which gained 0.1 eV at most. More starts were then made from these states' forms and their relatives' (with other ligands, or more or fewer, on this slab or a like one), and most were first relaxed and ranked with a second learned potential. Such a start led DFT to the given form of [the starting surface], [the surface with 3 NH₂ on its Zr atom and 3 F fewer] and [the surface with 4 NH₂ on its Zr atom and 4 F fewer]. This record's counts and times leave out that ranking, and the starts that weren't kept. Molecules' shapes and spins were searched with the learned potential OrbMol-v2. DFT relaxed the lowest one or few of each, and its own lowest is given. A lower form may exist.", "crystal": "The bulk crystal is ZrF₄ in the space group C2/c, relaxed in r²SCAN+rVV10, with a 3×3×4 mesh of k-points."}, "known_errors": ["This sort missed our check against the temperatures at which chlorosilanes and TiCl₄ begin to etch fluoride powders, which tests only an order. Over 17 cases, the energy of an atom's whole removal from one flat face in r²SCAN+rVV10 put 28 of 38 like pairs (74%) in the measured order, where the mark was 75% and chance gives 50%. Those cases rest on seven slabs, and no other ligand or sort of surface was tested.", "A search with twice the effort and another seed led DFT to a form of one of the changed surfaces over 0.1 eV lower in 11 of 46 repeated cases (by up to 1.33 eV). Those repeats were made without any deeper search. On halides, slabs with 1.5 to 2.1 times the atoms changed 12 cases' energies by 0.076 eV on average (2.1% of their mean size), and by at most 0.22. VASP, on the same structures and where it found the same total moments, changed 26 cases' energies by 0.035 eV on average (1.3% of their mean size), and by at most 0.18. A finer k-mesh changed 24 cases' energies by 0.007 eV on average (0.2% of their mean size), and by at most 0.08.", "With two or more ligands on the atom, one search alone can miss a far lower form. ", "Molecules and crystals passed our check of the changes between like cases, against measured or tabulated enthalpies, which include the vibrations that these energies lack. r²SCAN+rVV10's mean errors, with their shares of the enthalpies' mean size, were 0.17 eV (5%) for 19 sublimations of halides, 0.10 eV (9%) for 13 gaseous dimers and adducts, 0.31 eV (33%) for 9 gas reactions that each exchange two to four F for Cl (half of it from InF₃ alone) and 0.33 eV (35%) for 4 reactions that form gaseous acetylacetonates. In the first two groups its values mostly lie above the enthalpies. On r²SCAN+rVV10's structures the four shares were 4, 8, 50 and 52% in HSE06-D3(BJ); 11, 10, 39 and 46% in rev-vdW-DF2; 43, 42, 41 and 53% in RPBE; 4, 5, 35 and 24% in ωB97M-V.", "Energies are electronic ones, extrapolated to no smearing, with no zero-point, thermal or entropy terms and no spin–orbit coupling. They hold for this slab and coverage, and the slab's size wasn't varied for this case.", "These are differences between minima. No barrier was calculated, nor any decomposition of the ligands, and each gas is the one written molecule, though some would condense or form larger ones."], "values": [{"quantity": "energy to take up the last ligand from its acid", "definition": "[the surface with 3 NH₂ on its Zr atom and 3 F fewer] + NH₃ → [the surface with 4 NH₂ on its Zr atom and 4 F fewer] + HF", "eV": {"r²SCAN+rVV10": 0.77, "HSE06-D3(BJ)": 0.62, "rev-vdW-DF2": 0.71, "RPBE": 0.89, "ωB97M-V": 0.71}, "agreement": "The 4 methods with dispersion agree on the sign, and span 0.15 eV, or 19% of r²SCAN+rVV10's value. RPBE, without dispersion, has the same sign as r²SCAN+rVV10."}, {"quantity": "energy for the atom to leave with its ligands", "definition": "[the surface with 4 NH₂ on its Zr atom and 4 F fewer] → [the surface without its Zr atom and 4 F] + Zr(NH₂)₄", "eV": {"r²SCAN+rVV10": 4.24, "HSE06-D3(BJ)": 3.93, "rev-vdW-DF2": 3.54, "RPBE": 1.06, "ωB97M-V": 4.22}, "agreement": "The 4 methods with dispersion agree on the sign, and span 0.70 eV, or 17% of r²SCAN+rVV10's value. RPBE, without dispersion, has the same sign as r²SCAN+rVV10."}, {"quantity": "energy for the atom to leave as its plain halide", "definition": "[the starting surface] → [the surface without its Zr atom and 4 F] + ZrF₄", "eV": {"r²SCAN+rVV10": 2.1, "HSE06-D3(BJ)": 1.54, "rev-vdW-DF2": 1.21, "RPBE": -0.87, "ωB97M-V": 2.12}, "agreement": "The 4 methods with dispersion agree on the sign, and span 0.91 eV, or 43% of r²SCAN+rVV10's value. RPBE, without dispersion, has the opposite sign to r²SCAN+rVV10."}, {"quantity": "energy of the whole removal from this site", "definition": "[the starting surface] + 4 NH₃ → [the surface without its Zr atom and 4 F] + Zr(NH₂)₄ + 4 HF", "eV": {"r²SCAN+rVV10": 7.39, "HSE06-D3(BJ)": 6.51, "rev-vdW-DF2": 6.34, "RPBE": 4.41, "ωB97M-V": 7.23}, "agreement": "The 4 methods with dispersion agree on the sign, and span 1.05 eV, or 14% of r²SCAN+rVV10's value. RPBE, without dispersion, has the same sign as r²SCAN+rVV10."}, {"quantity": "energy of the whole removal from the bulk crystal", "definition": "[one Zr atom's share of the bulk crystal] + 4 NH₃ → Zr(NH₂)₄ + 4 HF", "eV": {"r²SCAN+rVV10": 7.89, "HSE06-D3(BJ)": 7.26, "rev-vdW-DF2": 7.01, "RPBE": 5.66, "ωB97M-V": 7.73}, "agreement": "The 4 methods with dispersion agree on the sign, and span 0.88 eV, or 11% of r²SCAN+rVV10's value. RPBE, without dispersion, has the same sign as r²SCAN+rVV10."}], "notes": ["HSE06-D3(BJ), rev-vdW-DF2 and above all RPBE put the prepared surface below the rebuilt one, which shifts their values wherever only one side is rebuilt.", "In the search for the surface with 3 NH₂ on its Zr atom and 3 F fewer, the learned potential met a form 1.22 eV below the given one, in which a ligand broke up or bonded to another atom than a metal's, and which DFT didn't calculate. That form was passed over, so the state may be metastable.", "With 3 NH₂, the Zr atom has moved 2.9 Å from its place in the rebuilt surface.", "In the search for the surface with 4 NH₂ on its Zr atom and 4 F fewer, the learned potential met a form 0.62 eV below the given one, in which a ligand broke up or bonded to another atom than a metal's, and which DFT didn't calculate. That form was passed over, so the state may be metastable.", "With 4 NH₂, the Zr atom has moved 2.9 Å from its place in the rebuilt surface."], "states": {"about": "All of these are r²SCAN+rVV10's, unless a key names another method. An atom's number is its place in the cell, and a bonded neighbour is any atom within about 1.3 times the sum of the covalent radii. A slab's gap and edges are those of the whole thin slab at its k-points, surface states and underside included, so they aren't the material's own. Where a molecule has no bound empty level, its LUMO is a state of its box. The dipole is the whole cell's, and is positive where its positive end is on top. Numbers differ from state to state. Positions are those of the reacting atom, its ligands and their bonded neighbours, or of the atoms around a vacancy, with the vacuum along +z.", "each": [{"state": "the starting surface", "formula": "Zr₃₃F₁₃₂", "other_starts_relaxed_by_dft_lie_higher_by_eV": [0.06], "bonded_neighbours_Å": {"Zr161": "F164 1.88, F146 2.00, F165 2.04, F162 2.07, F141 2.07, F163 2.08"}, "bonds_that_tie_it_to_the_surface_Å": {"Zr161": [2.0, 2.04, 2.07, 2.07, 2.08]}, "bader_charges_e": {"Zr161": 2.88}, "gap_eV": {"r²SCAN+rVV10": 5.35, "HSE06-D3(BJ)": 6.89}, "band_edges_from_the_vacuum_eV": {"r²SCAN+rVV10": {"highest_filled": -10.2, "lowest_empty": -4.84}, "HSE06-D3(BJ)": {"highest_filled": -11.37, "lowest_empty": -4.48}}, "dipole_e_Å": 0.36, "positions_Å": "F141 9.02 8.54 17.37; F146 10.94 7.50 18.76; Zr161 9.47 8.69 19.39; F162 7.69 9.72 19.18; F163 10.50 10.39 18.79; F164 9.75 8.88 21.24; F165 8.31 7.00 19.41"}, {"state": "the surface with 3 NH₂ on its Zr atom and 3 F fewer", "formula": "Zr₃₃N₃H₆F₁₂₉", "other_starts_relaxed_by_dft_lie_higher_by_eV": [0.08, 0.36, 0.43, 0.43], "bonded_neighbours_Å": {"Zr159": "F161 1.89, F160 2.19, F126 2.24, F143 2.31, N166 2.22, N163 2.22, N169 2.24"}, "bonds_that_tie_it_to_the_surface_Å": {"Zr159": [2.19, 2.24, 2.31]}, "ligands'_bonds_to_metal_atoms_Å": ["NH₂: N163–Zr23 2.31, N163–Zr159 2.22", "NH₂: N166–Zr26 2.29, N166–Zr159 2.22", "NH₂: N169–Zr26 2.24, N169–Zr159 2.24"], "rise_from_its_starting_place_Å": 0.14, "bader_charges_e": {"Zr159": 2.66, "N163": -1.29, "N166": -1.3, "N169": -1.34, "sum over the ligands": -1.51}, "gap_eV": {"r²SCAN+rVV10": 3.69, "HSE06-D3(BJ)": 4.84}, "dipole_e_Å": 0.64}, {"state": "the surface with 4 NH₂ on its Zr atom and 4 F fewer", "formula": "Zr₃₃N₄H₈F₁₂₈", "other_starts_relaxed_by_dft_lie_higher_by_eV": [0.28, 0.64, 0.69, 0.69], "bonded_neighbours_Å": {"Zr159": "F160 1.89, F126 2.24, F143 2.34, N165 2.23, N171 2.24, N168 2.27, N162 2.30"}, "bonds_that_tie_it_to_the_surface_Å": {"Zr159": [2.24, 2.34]}, "ligands'_bonds_to_metal_atoms_Å": ["NH₂: N162–Zr23 2.21, N162–Zr159 2.30", "NH₂: N165–Zr26 2.29, N165–Zr159 2.23", "NH₂: N168–Zr26 2.23, N168–Zr159 2.27", "NH₂: N171–Zr23 2.31, N171–Zr159 2.24"], "rise_from_its_starting_place_Å": 0.17, "bader_charges_e": {"Zr159": 2.62, "N162": -1.32, "N165": -1.3, "N168": -1.34, "N171": -1.28, "sum over the ligands": -2.06}, "gap_eV": {"r²SCAN+rVV10": 3.51, "HSE06-D3(BJ)": 4.65}, "band_edges_from_the_vacuum_eV": {"r²SCAN+rVV10": {"highest_filled": -7.94, "lowest_empty": -4.43}, "HSE06-D3(BJ)": {"highest_filled": -8.7, "lowest_empty": -4.05}}, "dipole_e_Å": 0.73, "positions_Å": "Zr23 11.14 11.28 17.06; Zr26 12.49 7.18 17.15; F126 12.29 9.51 17.31; F143 14.24 10.71 19.20; Zr159 12.26 9.51 19.56; F160 12.23 9.45 21.45; N162 11.79 11.72 19.12; H163 10.99 11.99 19.68; H164 12.46 12.48 19.22; N165 13.77 8.04 18.83; H166 13.96 7.30 19.50; H167 14.69 8.39 18.57; N168 11.40 7.48 19.06; H169 10.39 7.32 19.03; H170 11.76 6.77 19.71; N171 10.23 9.93 18.71; H172 9.59 10.47 19.29; H173 9.67 9.15 18.38"}, {"state": "NH₃", "formula": "NH₃", "bonded_neighbours_Å": {"H1": "N2 1.01"}, "bader_charges_e": {"H1": 0.35, "N2": -1.05}}, {"state": "HF", "formula": "HF", "bonded_neighbours_Å": {"H1": "F2 0.92"}, "bader_charges_e": {"H1": 0.72, "F2": -0.72}}, {"state": "the surface without its Zr atom and 4 F", "formula": "Zr₃₂F₁₂₈", "other_starts_relaxed_by_dft_lie_higher_by_eV": [0.28], "bonded_neighbours_Å": {"F141": "Zr21 1.88", "F160": "Zr23 1.87", "Zr21": "F141 1.88, F142 1.91, F114 2.12, F111 2.14, F127 2.17, F110 2.21, F128 2.25", "Zr30": "F147 1.87, F128 2.02, F117 2.04, F134 2.04, F139 2.05, F109 2.12", "Zr26": "F148 1.87, F118 2.07, F122 2.08, F120 2.08, F125 2.10, F126 2.15, F121 2.20", "Zr22": "8 F at 2.07 to 2.14"}, "gap_eV": {"r²SCAN+rVV10": 5.56, "HSE06-D3(BJ)": 7.06}, "dipole_e_Å": 0.02, "positions_Å": "Zr21 5.99 9.62 17.95; Zr22 8.85 8.41 15.14; Zr26 12.36 7.21 17.04; Zr30 7.30 5.73 17.91; F141 6.92 10.15 19.50; F160 11.33 11.30 18.92"}, {"state": "Zr(NH₂)₄", "formula": "ZrN₄H₈", "bonded_neighbours_Å": {"Zr1": "N2 2.05, N11 2.05, N8 2.05, N5 2.05"}, "bader_charges_e": {"Zr1": 2.47, "N2": -1.35, "N5": -1.35, "N8": -1.35, "N11": -1.35}, "homo_lumo_gap_eV": {"r²SCAN+rVV10": 5.01, "HSE06-D3(BJ)": 5.66}, "positions_Å": "Zr1 8.96 8.49 8.12; N2 9.77 8.70 9.99; H3 10.76 8.62 10.19; H4 9.28 8.81 10.87; N5 9.87 6.90 7.19; H6 10.14 6.05 7.67; H7 10.20 6.83 6.24; N8 9.25 10.21 7.04; H9 8.74 10.43 6.19; H10 9.83 11.00 7.26; N11 6.94 8.15 8.28; H12 6.45 7.28 8.16; H13 6.26 8.89 8.38"}, {"state": "ZrF₄", "formula": "ZrF₄", "bonded_neighbours_Å": {"Zr1": "F5 1.90, F3 1.90, F2 1.90, F4 1.90"}, "bader_charges_e": {"Zr1": 2.75, "F5": -0.69}}]}, "run_times": ["r²SCAN+rVV10 relaxation in our DFT code, with the learned potential PET-MAD choosing the steps, 16 runs (160 to 173 atoms): 61 to 622 s each on 16 vCPUs (AMD EPYC, AMD EPYC 9755, Intel Xeon, Intel Xeon 6975P-C).", "r²SCAN+rVV10 single point in our DFT code, with a search for lower electronic states, 16 runs (160 to 173 atoms): 142 to 488 s each on 16 vCPUs (AMD EPYC, AMD EPYC 9755, Intel Xeon).", "search for low forms with the learned potential PET-MAD and D3(BJ), 11 runs (160 to 173 atoms): 2,323 to 4,687 s each on 16 vCPUs (AMD EPYC, Intel Xeon).", "search for low forms with the learned potential PET-MAD and D3(BJ) (165 atoms): 3,458 s on 32 vCPUs (AMD EPYC).", "rev-vdW-DF2 single point in our DFT code, with a search for lower electronic states, 5 runs (160 to 173 atoms): 96 to 211 s each on 16 vCPUs (AMD EPYC, AMD EPYC 9755).", "RPBE single point in our DFT code, with a search for lower electronic states, 5 runs (160 to 173 atoms): 77 to 146 s each on 16 vCPUs (AMD EPYC, AMD EPYC 9755).", "HSE06-D3(BJ) single point in our DFT code, with a search for lower electronic states, 3 runs (165 to 173 atoms): 23 to 27 s each on one H100.", "ωB97M-V single point in our DFT code, with a search for lower electronic states, 3 runs (165 to 173 atoms): 79 to 80 s each on one H100.", "search for a molecule's low forms with the learned potential OrbMol-v2, 4 runs (2 to 13 atoms): 13 to 31 s each on 8 vCPUs (AMD EPYC, Intel Xeon).", "r²SCAN+rVV10 relaxation of a molecule in our DFT code, with the learned potential OrbMol-v2 choosing the steps, 4 runs (2 to 13 atoms): 12 to 31 s each on 16 vCPUs (AMD EPYC, Intel Xeon).", "r²SCAN+rVV10 single point of a molecule in our DFT code, with a search for lower electronic states, 4 runs (2 to 13 atoms): 32 to 149 s each on 8 vCPUs (AMD EPYC, Intel Xeon).", "rev-vdW-DF2 single point of a molecule in our DFT code, with a search for lower electronic states, 4 runs (2 to 13 atoms): 18 to 78 s each on 8 vCPUs (AMD EPYC, Intel Xeon).", "RPBE single point of a molecule in our DFT code, with a search for lower electronic states, 4 runs (2 to 13 atoms): 9 to 40 s each on 8 vCPUs (AMD EPYC, Intel Xeon).", "HSE06-D3(BJ) single point of a molecule in our DFT code, with a search for lower electronic states, 2 runs (2 to 4 atoms): 19 to 54 s each on 8 vCPUs (AMD EPYC, Intel Xeon).", "ωB97M-V single point of a molecule in our DFT code, with a search for lower electronic states, 2 runs (2 to 4 atoms): 66 to 191 s each on 8 vCPUs (AMD EPYC, Intel Xeon).", "HSE06-D3(BJ) single point in our DFT code, with a search for lower electronic states, 2 runs (160 atoms): 21 to 22 s each on one H200.", "ωB97M-V single point in our DFT code, with a search for lower electronic states, 2 runs (160 atoms): 59 to 61 s each on one H200.", "HSE06-D3(BJ) single point of a molecule in our DFT code, with a search for lower electronic states (13 atoms): 55 s on 16 vCPUs (Intel Xeon).", "ωB97M-V single point of a molecule in our DFT code, with a search for lower electronic states (13 atoms): 206 s on 16 vCPUs (Intel Xeon).", "HSE06-D3(BJ) single point of a molecule in our DFT code, with a search for lower electronic states (5 atoms): 12 s on one H200.", "ωB97M-V single point of a molecule in our DFT code, with a search for lower electronic states (5 atoms): 14 s on one H200.", "r²SCAN+rVV10 single point of the bulk crystal in our DFT code, with a search for lower electronic states (30 atoms): 18 s on 16 vCPUs (AMD EPYC).", "rev-vdW-DF2 single point of the bulk crystal in our DFT code, with a search for lower electronic states (30 atoms): 11 s on 16 vCPUs (AMD EPYC).", "RPBE single point of the bulk crystal in our DFT code, with a search for lower electronic states (30 atoms): 10 s on 16 vCPUs (AMD EPYC).", "HSE06-D3(BJ) single point of the bulk crystal in our DFT code, with a search for lower electronic states (30 atoms): 23 s on one H200.", "ωB97M-V single point of the bulk crystal in our DFT code, with a search for lower electronic states (30 atoms): 36 s on one H200."]}